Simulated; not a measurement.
{"formula": "Ca2BiIrO6", "space_group": "R-3", "property": "Mössbauer parameters", "of": {"nucleus": "193Ir"}, "method": {"name": "r²SCAN", "program": "dft", "known_error": "These runs use the DFT code's usual PAW data, as the ground state did."}, "notes": ["The hyperfine field rests on the calculated magnetic order, leaves out its orbital and dipolar parts, which can be as large, and isn't given as a value. It has hardly been tested at this nucleus, and may be several times off.", "Spin–orbit coupling is left out, which can move the gradients at and beside Bi and Ir. In our tests it moved some heavy elements' by next to nothing, and Bi's in Bi₂Se₃ by over half.", "The gradients are those of the magnetic state, whose order, uneven filling of the orbitals or slight distortion can give a site a gradient or an asymmetry that the structure's symmetry forbids.", "The gradient at Ir depends on how its open d shell is filled, which spin–orbit coupling, left out here, can change. In our tests on four salts of Fe with nearly degenerate d orbitals, the splittings were mostly 1.6 to 3 times too large.", "The remaining notes are on the crystal's structure and ground state.", "The magnetic orders were compared without spin–orbit coupling, which is strong on Ir, and can change which is lowest.", "r²SCAN can choose the wrong magnetic order, or give one to a crystal that really has none."], "caution": "The crystal's structure or ground state is in some doubt; see the notes after the results.", "values": {"sites": {"Ir": {"isomer_shift_mm_per_s": -0.23, "quadrupole_splitting_mm_per_s": -4.72, "Vzz_1e21_V_per_m2": -30.6, "asymmetry": 0, "Vzz_axis": "along c", "contact_hyperfine_field_T": null}}}, "structure": {"cell": {"a": 5.881, "c": 13.542}, "sites": [["Ca", "6c", 0, 0, 0.2749], ["Bi", "3a", 0, 0, 0], ["Ir", "3b", 0, 0, 0.5], ["O", "18f", 0.0329, 0.2898, 0.584]], "relaxed_in": "r²SCAN", "starting_structure": "a calculated one, made by putting other elements into a structure from the Materials Project or the Crystallography Open Database and relaxing it with the learned potential PET-OMat"}, "ground_state": {"method": "r²SCAN", "program": "dft", "energy_above_hull_meV_per_atom": 100, "magnetic_order": "antiferromagnetic"}, "notes_on_the_results": {"notes": ["The parameters are for atoms at rest. Velocities are for the γ ray of 73 keV. The splitting has the sign of eQVzz, for the ground level's tabulated quadrupole moment Q of +751 mb (Stone, IAEA, INDC(NDS)-0833, 2021).", "At Ir the calculation gives a contact hyperfine field of size 55.2 T.", "By Löwdin's projections in the DFT code, Ir's d orbitals hold 6.77 electrons, and dxy + dx²−y² − (dxz + dyz)/2 − dz² is −0.37, with z along the axis of Vzz. These counts move charge from anions to cations, so they compare only between sites with like neighbours, and to about 0.03 electron. A positive imbalance makes Vzz more positive, but uneven p orbitals, which aren't counted, often outweigh it.", "The isomer shift is against Ir metal, from the density at the nucleus by a straight line that is fitted to the measured shifts of 7 sites. So few sites make the known error itself unsure, and five of them are complex ions, which we calculated in salts of our own choice.", "The remaining notes are on the crystal's structure and ground state.", "The Ir ions lie on a symmetry axis and, by a rough count from the net moment, may have their d level partly filled. Uniform strains that split it led to no clearly lower state, but no run started from a Jahn–Teller distortion that alternates from ion to ion. So r²SCAN could have missed a gap that needs such a distortion, or an order of the orbitals or charges.", "Without a U, the gap in r²SCAN of a compound with moments on an open d shell can be several times too narrow."]}, "run_times": {"this_property": ["r²SCAN single point with electric field gradients (20 atoms, 864 k-points, spin-polarised): 2.2 min on 16 vCPUs (Intel Xeon).", "r²SCAN single point with electric field gradients on a coarser k-mesh as a check (20 atoms, 392 k-points, spin-polarised): 56 s on 16 vCPUs (Intel Xeon).", "r²SCAN single point (20 atoms, 392 k-points, spin-polarised): 65 s on 16 vCPUs (Intel Xeon).", "Together these used 68 vCPU-minutes."]}}